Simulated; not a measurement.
{"formula": "La3Si6N11", "space_group": "P4bm", "property": "core-level shift in X-ray photoemission", "of": {"line": "N 1s", "reference": "TiN, in space group 225"}, "method": {"name": "r²SCAN without spin–orbit coupling, with a core electron taken out of one atom in a supercell of 80 atoms, and the valence electrons relaxed (ΔSCF). Our own script subtracts the reference crystal's result", "program": "VASP 6.6.1, with our DFT code and pydefect 0.10.1 for a charged supercell's images", "known_error": "In our tests on 31 lines of mostly covalent crystals with a gap and no oxygen or halogen, it missed the measured shifts by 0.3 eV on average, usually too high, and by about 0.9 in diamond, AlN and ZnS, while in ionic oxides most shifts were about 1 eV too high."}, "notes": ["The hole leaves the supercell charged. The screening part includes a correction of +0.40 eV for its periodic images, with the electrons' permittivity of 4.9 to 5.2 that our DFT code gives in r²SCAN.", "Counted from the valence band's top, as the known error's measurements of such crystals are too, a shift tells as much of that top as of the atom's charge. Counted from the Fermi level, as most spectra are, the line would lie higher by up to that top's real distance from the conduction band. The top is r²SCAN's, whose error differs between kinds of state, so a small shift between two crystals with unlike tops may be the functional's.", "The sites of N are numbered as the structure lists them, and a value without a site is the mean over its atoms.", "A positive shift is a higher binding energy than the reference's. The initial-state part is from the level's depth in the ground state, and the screening part is positive where the hole is screened less well than in the reference. Satellites, vibrations and surfaces are left out.", "The level's depth is from the crystal's own cell, and the screening part from two runs of the supercell with the same settings, with the hole and without. There the hole's atom is a species of its own, and the others may have softer PAW files.", "The reference was calculated at its measured structure.", "The remaining notes are on the crystal's structure and ground state.", "The gap in r²SCAN is typically 20 to 30% too narrow, by our tests."], "values": {"binding_energy_from_the_valence_band_top_eV": 395.52, "binding_energy_shift_eV": -1.65, "initial_state_part_eV": -2.93, "screening_part_eV": 1.28, "binding_energy_from_the_valence_band_top_by_site_eV": {"N1": 395.49, "N2": 396.12, "N3": 395.45, "N4": 395.3}, "binding_energy_shift_by_site_eV": {"N1": -1.68, "N2": -1.06, "N3": -1.72, "N4": -1.87}, "initial_state_part_by_site_eV": {"N1": -2.95, "N2": -2.57, "N3": -2.98, "N4": -3.06}, "screening_part_by_site_eV": {"N1": 1.27, "N2": 1.51, "N3": 1.26, "N4": 1.19}, "counted_from": "the valence band's top", "reference_counted_from": "the Fermi level"}, "structure": {"cell": {"a": 10.197, "c": 4.85}, "sites": [["La", "2a", 0, 0, 0], ["La", "4c", 0.181, 0.681, 0.0132], ["Si", "4c", 0.3833, 0.8833, 0.0442], ["Si", "8d", 0.0783, 0.2094, 0.5344], ["N", "2b", 0.5, 0, 0.0696], ["N", "4c", 0.3463, 0.8463, 0.6981], ["N", "8d", 0.0744, 0.233, 0.1817], ["N", "8d", 0.0799, 0.822, 0.6406]], "relaxed_in": "r²SCAN", "starting_structure": "a measured one from the Crystallography Open Database"}, "ground_state": {"method": "r²SCAN", "program": "our DFT code", "energy_above_hull_meV_per_atom": 0, "magnetic_order": "none"}, "run_times": {"this_property": ["Our DFT code, r²SCAN DFPT permittivity and Born charges with their ground state (40 atoms, 24 k-points, further k-points of its own for the field's response): 41 s on 16 vCPUs (AMD EPYC).", "pydefect, image-charge correction: 2 s on 4 vCPUs (AMD EPYC).", "Its runs, timed or not, include those on its reference."]}}